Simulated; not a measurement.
{"formula": "Hf2MoPt", "space_group": "Fm-3m", "property": "plasma frequency and Fermi velocity", "method": {"name": "r²SCAN", "program": "The DFT code and BoltzTraP2 26.3.1", "known_error": "In our tests on 28 metals, its plasma frequencies missed the measured ones by 13% in the median and were mostly too high, most of all in the magnets Fe and FeSn, at 1.7 and 2.6 times the measured."}, "notes": ["BoltzTraP2 interpolated the bands from 624 irreducible k-points. The sums over the Fermi surface are at 300 K, without spin–orbit coupling. The plasma frequency is Drude's, unscreened. All electrons are taken to have one mean free path λ, which isn't calculated. Correlations that make electrons heavier are left out."], "values": {"plasma_frequency_eV": 3.25, "rms_fermi_velocity_1e5_m_per_s": 4.66, "resistivity_times_mean_free_path_1e-16_ohm_m2": 22.8}, "structure": {"cell": {"a": 6.579}, "sites": [["Hf", "8c", 0.25, 0.25, 0.25], ["Mo", "4a", 0, 0, 0], ["Pt", "4b", 0.5, 0.5, 0.5]], "relaxed_in": "r²SCAN", "starting_structure": "a calculated one from the Alexandria database"}, "ground_state": {"method": "r²SCAN", "program": "dft", "energy_above_hull_meV_per_atom": 16, "magnetic_order": "none"}, "notes_on_the_results": {"notes": ["On their own k-mesh, these sums have 0.33 states per eV and atom at the Fermi level.", "The remaining notes are on the crystal's structure and ground state.", "Another structure of this formula, one from OQMD in space group P4/mmm, lies 7 meV per atom below the crystal."]}, "run_times": {"this_property": ["r²SCAN single point with band energies, 7 runs (4 atoms, 9×9×9 k-mesh): from 11 s (bands at 45 k-points) to 28 s (bands at 320 k-points) on 4 vCPUs (Intel Xeon), summing to 2.1 min.", "BoltzTraP2, band interpolation and Boltzmann transport, 4 runs (4 atoms, 4 bands): from 5 s (104 irreducible k-points) to 10 s (624 irreducible k-points) on 4 vCPUs (AMD EPYC), summing to 28 s.", "Together these used 10 vCPU-minutes."]}}